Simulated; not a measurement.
{"formula": "Y5SbTe4", "space_group": "I4/mmm", "property": "orbital make-up of the electronic states", "method": {"name": "r²SCAN+rVV10, with Löwdin's projections of the states", "program": "our DFT code", "known_error": "In our tests on 61 crystals, our DFT code and VASP agreed within 0.05 eV on a centre and 1 point on a share nine times in ten, but another choice of orbitals often changes a share by 10 to 60% of itself, and typically moves a centre by 0.1 eV, or by 0.3 for an early metal's d and 0.7 for a metal's p."}, "notes": ["Our DFT code projects the states on free atoms' orbitals, made orthogonal by Löwdin's method, and our own script averages over energy, so counts and shares are approximate.", "A shell's centre is the mean energy of the middle 80% of its filled states, over all its element's atoms, and its marks are the means around their 10% and 90% points. Its count includes its share of the bonds, so a formally empty shell has one too.", "Energies are from the Fermi level, and states are counted down to −17 eV. A shell may have gaps between its marks, so its centre is a mean and needn't be a level. Weight in a distant band can pull a mark far out, and the centre too.", "Densities of states are of both spins, and are converged to about 5%, except beside narrow peaks and in dips. Those at the Fermi level are averaged over about 0.1 eV, so beside a steep edge they take in its tail.", "The rest of the states lies in shells that aren't named, such as most elements' outer s, or in no orbital, as between the atoms. Most metals' empty p shells aren't projected on, so their neighbours' counts and shares take in part of that weight.", "The d shell of Y is wide enough to take in part of the neighbours' states, so its weight in the filled states and at the Fermi level can be too high.", "These states are calculated without spin–orbit coupling, which would split Sb 5p and Te 5p."], "values": {"filled_shells": {"Y 4d": {"electrons_per_atom": 2.2, "centre_eV": null, "lower_mark_eV": null, "upper_mark_eV": -0.3}, "Sb 5s": {"electrons_per_atom": 1.5, "centre_eV": -10.09, "lower_mark_eV": -10.5, "upper_mark_eV": -9.4}, "Sb 5p": {"electrons_per_atom": 3.9, "centre_eV": -3.2, "lower_mark_eV": -4.7, "upper_mark_eV": -2.2}, "Te 5s": {"electrons_per_atom": 1.6, "centre_eV": -12.76, "lower_mark_eV": -13.2, "upper_mark_eV": -12.3}, "Te 5p": {"electrons_per_atom": 4.5, "centre_eV": -4.44, "lower_mark_eV": -5.7, "upper_mark_eV": -3.3}}, "states_at_the_fermi_level_per_eV_per_atom": 0.45, "mean_states_per_eV_per_atom_in_ranges_from_the_fermi_level": {"−1.5 to 0 eV": 0.27, "−0.3 to 0 eV": 0.39, "0 to 0.3 eV": 0.54, "0 to 1.5 eV": 0.82}, "shares_at_the_fermi_level_percent": {"Y 4d": 83, "Te 5p": 7, "Sb 5p": 1, "Te 5s": 1, "the rest": 8}, "states_at_the_fermi_level_per_eV_per_atom_of_its_element": {"Y 4d": 0.74, "Sb 5s": 0.005, "Sb 5p": 0.059, "Te 5s": 0.007, "Te 5p": 0.082}}, "structure": {"cell": {"a": 4.305, "c": 31.462}, "sites": [["Y", "2a", 0, 0, 0], ["Y", "4e", 0, 0, 0.2098], ["Y", "4e", 0, 0, 0.4062], ["Sb", "2b", 0, 0, 0.5], ["Te", "4e", 0, 0, 0.1032], ["Te", "4e", 0, 0, 0.307]], "relaxed_in": "r²SCAN+rVV10", "starting_structure": "a calculated one from the Alexandria database"}, "ground_state": {"method": "r²SCAN+rVV10", "program": "our DFT code", "energy_above_hull_meV_per_atom": 22, "magnetic_order": "none"}, "notes_on_the_results": {"notes": ["Part of Y 4d lies far down, among the s bands, which pull its lower mark down to −8.8 eV, and can pull its centre too, which comes out at −3.23 eV, so neither is given as a value.", "Within 1.5 eV of the Fermi level the density of states, per eV and atom and averaged over about 0.1 eV, is highest (1.30) at +1.30 eV. Within 1.5 eV of the Fermi level it is lowest (0.058) at the lower end of that range."]}, "run_times": {"this_property": ["Our DFT code, r²SCAN+rVV10 single point with density of states (10 atoms, 8×8×8 k-mesh, 16×16×16 k-mesh for the density of states): 40 s on 16 vCPUs (AMD EPYC)."]}}